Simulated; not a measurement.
{"formula": "VW4Ir5", "space_group": "P4/mmm", "property": "relaxed structure and formation energy", "method": {"name": "r²SCAN", "program": "dft", "known_error": "On magnetic metals in our tests, it missed measured formation enthalpies by 0.08 eV per atom and volumes by 2% on average. Its competing phases and elements may have used any of our builds. Put on one zero, their energies agreed within 0.13 meV per atom in nine of ten, but about one magnetic run in fifty ended in another state."}, "notes": ["A learned potential took the relaxation's first steps, and DFT finished it. No distortion of lower symmetry was looked for, except any that an order of spins or orbitals brings, so the crystal may be unstable against one.", "The values with spin–orbit coupling rest on a further run, with no atom moved and the spins started along c. All the others leave it out.", "The hull is built from a list of measured and predicted phases of these elements, in the same method. Most of those were relaxed by a learned potential and then loosely by DFT, which in a few left the potential's cell as it was.", "In our tests the cohesive energies of 22 transition metals missed by 0.4 eV per atom on average, and a compound carries its elements' errors in proportion.", "The states at the Fermi level are averaged over about 0.1 eV.", "A label such as W1 counts that element's sites, in the structure's order.", "The formation energy is relative to bcc V, bcc W and fcc Ir.", "Our list of phases has no other structure of this formula, so none was compared.", "r²SCAN can give a metal moments that are too large, or that the real one lacks, and can choose the wrong order."], "caution": "Some of these results are doubtful; see the notes after them.", "values": {"formation_energy_eV_per_atom": -0.344, "energy_above_hull_meV_per_atom": 18, "cohesive_energy_eV_per_atom": 7.56, "band_gap_eV": 0.0, "states_at_fermi_level_per_eV_per_atom": 0.48, "unenhanced_sommerfeld_coefficient_mJ_per_K2_per_mol_of_atoms": 1.14, "density_g_per_cm3": 19.81, "volume_Å3_per_atom": 14.65, "magnetic_order": "antiferromagnetic", "kind_of_order_is_decided_in_this_method": true, "net_moment_μB_per_formula_unit": 0.0, "formation_energy_with_spin_orbit_eV_per_atom": -0.337, "band_gap_with_spin_orbit_eV": 0.0, "states_at_fermi_level_with_spin_orbit_per_eV_per_atom": 0.51, "dimensions_of_bonding": 3, "is_polar": false, "nearest_neighbours_Å": {"V–Ir": 2.67, "W–Ir": 2.75, "Ir–Ir": 2.76, "W–W": 2.76}, "neighbours": {"V": "8 Ir at 2.67 Å and 4 V at 2.76 Å [cuboctahedron]", "W1": "8 Ir (4 at 2.75 and 4 at 2.76 Å) and 4 W at 2.76 Å [cuboctahedron]", "W2": "4 W at 2.76 Å and 8 Ir at 2.76 Å [cuboctahedron]", "Ir1": "4 Ir at 2.76 Å and 8 W at 2.76 Å [cuboctahedron]", "Ir2": "4 V at 2.67 Å, 4 W at 2.75 Å and 4 Ir at 2.76 Å [cuboctahedron]", "Ir3": "4 Ir at 2.76 Å and 8 W at 2.76 Å [cuboctahedron]"}, "shortest_distances_of_other_pairs_Å": {"V–W": 3.77}, "lowest_mixture_of_other_formulas": [{"formula": "WIr", "space_group": "Pmma", "share_of_atoms": 0.8, "formation_energy_eV_per_atom": -0.301, "structure_is_from": "the Materials Project"}, {"formula": "VIr", "space_group": "Cmmm", "share_of_atoms": 0.2, "formation_energy_eV_per_atom": -0.605, "structure_is_from": "the Materials Project"}], "energy_above_that_mixture_meV_per_atom": 18}, "structure": {"cell": {"a": 2.757, "c": 19.276}, "sites": [["V", "1a", 0, 0, 0], ["W", "2g", 0, 0, 0.1956], ["W", "2g", 0, 0, 0.3985], ["Ir", "1d", 0.5, 0.5, 0.5], ["Ir", "2h", 0.5, 0.5, 0.0949], ["Ir", "2h", 0.5, 0.5, 0.297]], "relaxed_in": "r²SCAN", "before_relaxation": {"source": "a calculated one from the Alexandria database", "space_group": "P4/mmm", "cell": {"a": 2.774, "c": 19.471}, "sites": [["V", "1a", 0, 0, 0], ["W", "2g", 0, 0, 0.1956], ["W", "2g", 0, 0, 0.3986], ["Ir", "1d", 0.5, 0.5, 0.5], ["Ir", "2h", 0.5, 0.5, 0.0958], ["Ir", "2h", 0.5, 0.5, 0.2974]]}}, "notes_on_the_results": {"notes": ["In its magnetic order, a distortion shifts atoms by up to 0.01 Å, which is averaged out in the structure that is given."]}, "run_times": {"relaxation_and_ground_state": ["The learned potential PET-OMat, first guess at the structure, which DFT may not use (10 atoms): 8 s on 4 vCPUs (AMD EPYC).", "r²SCAN single point, 13 runs: from 7 s (10 atoms, 64 k-points, spin-polarised) to 44 s (20 atoms, 121 k-points, spin-polarised, light settings) on 4 vCPUs (AMD EPYC), summing to 5.1 min.", "r²SCAN single point, 14 runs (spin-polarised): from 12 s (10 atoms, 648 k-points, light settings) to 2.1 min (40 atoms, 225 k-points) on 16 vCPUs (AMD EPYC), summing to 8.1 min.", "r²SCAN relaxation, 11 runs: from 11 s (10 atoms, 676 k-points, 4 steps) to 3.4 min (40 atoms, 225 k-points, spin-polarised, 4 steps) on 16 vCPUs (AMD EPYC), summing to 8.8 min.", "r²SCAN relaxation (10 atoms, 256 k-points, 3 steps): 19 s on 4 vCPUs (AMD EPYC).", "r²SCAN relaxation, 2 runs (40 atoms, spin-polarised): 98 min (225 k-points, 4 steps) and 2.4 h (96 k-points, 8 steps) on 32 vCPUs (Intel Xeon).", "r²SCAN single point, 2 runs (40 atoms, 225 k-points, spin-polarised): 23 to 27 min each on 32 vCPUs (Intel Xeon).", "r²SCAN single point with band energies (40 atoms, 225 k-points, bands at 102 k-points, spin-polarised): 3.1 min on 16 vCPUs (AMD EPYC).", "r²SCAN single point with density of states (40 atoms, 54 k-points, 432-point k-mesh for the density of states, spin-polarised): 2.9 min on 16 vCPUs (AMD EPYC).", "r²SCAN+SOC single point with density of states (40 atoms, 54 k-points, 432-point k-mesh for the density of states): 6.7 min on 16 vCPUs (AMD EPYC).", "Together these used 164 vCPU-hours."]}}